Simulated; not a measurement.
{"formula": "MgNiSn4", "space_group": "I4/mcm", "property": "optical response and colour of a metal", "method": {"name": "r²SCAN", "program": "dft", "known_error": "In our tests on 21 metals, its reflectance near 633 nm missed the measured one by 4 percentage points in the median, but by 19 to 28 in copper, TiN and AuAl₂, and in an earlier test by 38 in VN."}, "notes": ["The spectrum is that of independent particles, without local fields or spin–orbit coupling. The free electrons' damping isn't calculated, but taken as 0.1 eV. The transitions between bands are smeared by 0.1 eV, and their lifetimes, which would smooth peaks and dips, are left out.", "A reflectance is a flat surface's at normal incidence, and the colour is that of its mirror reflection in daylight. They and ε are means over polarisations. The film is free-standing and has that mean ε, and the sunlight is AM1.5G. The sphere is far smaller than the wavelength, and a value for a range is a mean over photon energy. The dip is the lowest clear local minimum from 390 to 750 nm, and its place is only rough.", "The lowest plasmon is taken as the first energy at which ε₁ rises through zero with an ε₂ under 2, or under 5 if that zero is sharp. The strongest peak of energy loss can lie far higher. Over 8 eV ε₁ often grazes zero, so the plasmon can be many eV wide, and another zero could have counted. Its energy hasn't been tested against measurement.", "The remaining notes are on the crystal's structure and ground state.", "r²SCAN puts grey tin, the reference for Sn, about 0.1 eV per atom too far below white tin, the metal (against the real difference in Mehl et al., arXiv:2010.07168). So a metal's formation energy can be about 0.1 eV too high for each Sn atom, as our fit to measured intermetallics also finds, with a wide scatter. That changes its energy above the hull only where elemental Sn is a competing phase."], "values": {"unscreened_plasma_energy_of_free_electrons_eV": 5.31, "least_unscreened_plasma_energy_over_polarisations_eV": 4.67, "polarisation_of_plasmon_and_onset": "along c", "lowest_plasmon_eV": 14.01, "interband_onset_eV": null, "reflectance_percent": {"450 nm": 69, "550 nm": 69, "633 nm": 67, "650 nm": 66}, "permittivity_at_633_nm": {"ε1": -7.4, "ε2": 37}, "dip_in_reflectance": {"wavelength_nm": 700, "reflectance_percent": 65}, "interband_ε2": {"0.5 eV": 103, "0.75 eV": 73, "1 eV": 46, "1.25 eV": 38, "1.5 eV": 36, "2 eV": 36, "3 eV": 19, "5 eV": 4.7}, "plasmonic_quality_−ε1/ε2_at_633_nm": 0.2, "colour_CIELAB": {"L*": 86, "a*": 0, "b*": -1, "C*": 1}, "sunlight_absorbed_by_an_opaque_piece_percent": 30, "daylight_through_a_10_nm_film_percent": 11, "width_of_hyperbolic_range_eV": 0.0, "absorption_of_a_small_sphere_in_water_um2_per_um3": {"400 to 700 nm": 8.9, "700 to 1350 nm": 3.5}, "mean_interband_ε2_from_800_to_2500_nm": 56}, "structure": {"cell": {"a": 6.547, "c": 12.565}, "sites": [["Mg", "4c", 0, 0, 0], ["Ni", "4a", 0, 0, 0.25], ["Sn", "16l", 0.1627, 0.6627, 0.1456]], "relaxed_in": "r²SCAN", "starting_structure": "a calculated one from the Alexandria database"}, "ground_state": {"method": "r²SCAN", "program": "dft", "energy_above_hull_meV_per_atom": 142, "magnetic_order": "none"}, "notes_on_the_results": {"notes": ["The free electrons' plasma energy is 5.31 eV (4.7 across c and 6.4 along c). The plasmon is given for light polarised along c, where the crystal conducts best. With the transitions between bands, the lowest plasmon lies at 14.01 eV, where that polarisation's ε₁ rises through zero and ε₂, with the free electrons' part, is 0.28.", "For light polarised along c, the ε₂ of the transitions between bands is already over 1 at 0.3 eV, the lowest energy that is looked at, so no onset is given. A clear window, in which it stays under 1 just above the plasmon, is looked for only where the plasmon lies under 5 eV.", "The absorption of a small sphere of it in water has no strong, clear peak between 0.5 and 5 eV, but rises to 65 μm² per μm³ by 5 eV. The sphere's plasmon needs ε₁ near −3.5 and a small ε₂."]}, "run_times": {"this_property": ["r²SCAN single point with independent-particle optics (12 atoms, 245 k-points, 173 bands, k·p interpolation between the k-points): 1.7 min on 4 vCPUs (AMD EPYC)."]}}